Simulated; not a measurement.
{"formula": "Ca3Zn2Ge3", "space_group": "Cmcm", "property": "orbital make-up of the electronic states", "method": {"name": "r²SCAN, with Löwdin's projections of the states", "program": "our DFT code", "known_error": "In our tests on 61 crystals, our DFT code and VASP agreed within 0.05 eV on a centre and 1 point on a share nine times in ten, but another choice of orbitals often changes a share by 10 to 60% of itself, and typically moves a centre by 0.1 eV, or by 0.3 for an early metal's d and 0.7 for a metal's p."}, "notes": ["Our DFT code projects the states on free atoms' orbitals, made orthogonal by Löwdin's method, and our own script averages over energy, so counts and shares are approximate.", "A shell's centre is the mean energy of the middle 80% of its filled states, over all its element's atoms, and its marks are the means around their 10% and 90% points. Its count includes its share of the bonds, so a formally empty shell has one too.", "In our tests against measurement (in arXiv:1505.05245 and arXiv:2007.11150), r²SCAN put the d states of Zn and Cd 1.6 to 3.2 eV too high.", "Energies are from the Fermi level, and states are counted down to −17 eV. A shell may have gaps between its marks, so its centre is a mean and needn't be a level. Weight in a distant band can pull a mark far out, and the centre too.", "Densities of states are of both spins, and are converged to about 5%, except beside narrow peaks and in dips. Those at the Fermi level are averaged over about 0.1 eV, so beside a steep edge they take in its tail.", "The rest of the states lies in shells that aren't named, such as most elements' outer s, or in no orbital, as between the atoms. Most metals' empty p shells aren't projected on, so their neighbours' counts and shares take in part of that weight.", "The empty d shell of Ca is projected on for the shares, and not for the counts.", "The d shell of Ca is wide enough to take in part of the neighbours' states, so its weight at the Fermi level can be too high."], "structure": {"cell": {"a": 4.467, "b": 10.588, "c": 14.52}, "sites": [["Ca", "4c", 0, 0.1289, 0.25], ["Ca", "8f", 0, 0.4081, 0.1102], ["Zn", "8f", 0, 0.2906, 0.5945], ["Ge", "4c", 0, 0.8277, 0.25], ["Ge", "8f", 0, 0.1111, 0.0362]], "relaxed_in": "r²SCAN", "starting_structure": "a calculated one from the Alexandria database"}, "values": {"filled_shells": {"Zn 3d": {"electrons_per_atom": 10.0, "centre_eV": -7.97, "lower_mark_eV": -8.3, "upper_mark_eV": -7.7}, "Ge 4s": {"electrons_per_atom": 1.7, "centre_eV": -8.85, "lower_mark_eV": -10.8, "upper_mark_eV": -4.4}, "Ge 4p": {"electrons_per_atom": 4.0, "centre_eV": -2.78, "lower_mark_eV": -6.0, "upper_mark_eV": -1.1}}, "states_at_the_fermi_level_per_eV_per_atom": 0.08, "mean_states_per_eV_per_atom_in_ranges_from_the_fermi_level": {"−1.5 to 0 eV": 0.25, "−0.3 to 0 eV": 0.057, "0 to 0.3 eV": 0.26, "0 to 1.5 eV": 0.5}, "shares_at_the_fermi_level_percent": {"Ca 3d": 39, "Ge 4p": 28, "Ge 4s": 6, "Zn 3d": 1, "the rest": 26}, "states_at_the_fermi_level_per_eV_per_atom_of_its_element": {"Ca 3d": 0.083, "Zn 3d": 0.003, "Ge 4s": 0.013, "Ge 4p": 0.06}}, "ground_state": {"method": "r²SCAN", "program": "our DFT code", "energy_above_hull_meV_per_atom": 49, "magnetic_order": "none"}, "notes_on_the_results": {"notes": ["Within 1.5 eV of the Fermi level the density of states, per eV and atom and averaged over about 0.1 eV, is highest (0.74) at +0.55 eV. Within 1.5 eV of the Fermi level it is lowest (0.047) at −0.10 eV."]}, "run_times": {"this_property": ["Our DFT code, r²SCAN single point with density of states, 2 runs (16 atoms, 243 k-points, 1,280-point k-mesh for the density of states): 53 to 54 s each on 16 vCPUs (AMD EPYC).", "Of these, the runs added for the analysis of the shells (methods run: r²SCAN) used 14 vCPU-minutes.", "Of these, the runs added for the analysis of the Fermi level (methods run: r²SCAN) used 14 vCPU-minutes.", "A calculation may also rest on runs that weren't added for it."]}}